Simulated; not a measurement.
{"property": "local vibrational modes of a defect", "host": "germanium", "formula": "Ge", "defect": "Be on a site of Ge", "symbol": "Be_Ge", "charge": "-2", "space_group_of_the_host": "Fd-3m", "series": ["Local modes of an atom on a site of Ge in germanium", "Local modes of Be_Ge in germanium, by charge", "Local modes of Be_Ge(-2) across hosts"], "method": "Every value is calculated by DFT, and not measured, in the plane-wave PAW program VASP 6.6.1, and is in the meta-GGA r²SCAN unless it's under another method's name. The cell has 64 sites, on the measured lattice (at 298 K, doi:10.1107/S0021889875010965), with a shifted 2×2×2 k-mesh, a cutoff of 500 eV and the PAW files Be and Ge_d. Its charge has a uniform background, and its forces no correction for that. Each run began with a rough one in PBEsol, from neutral atoms, whose mismatch in charge can set off a BRMIX warning there. The form and spin that it starts from were the lowest at this charge in HSE06, in a search of many sites, shapes and spins in our DFT code, in which this charge is stable for some Fermi levels. That leaves out states whose carrier spreads into the host's bands. Such a search misses a lower form in about 4% of cases. r²SCAN relaxed that start, and moved the light atom (Be#1) by ±0.02 Å along three axes. The other force constants began as the perfect supercell's in r²SCAN, with guessed springs for new bonds. Those that a local mode needs were then calculated, by further moves along it, until at least 95% of it lay along calculated moves. That analysis is by our own code. To compare methods, r²SCAN, the screened hybrid HSE06 and the GGAs PBEsol and RPBE were each set to relax the defect in a cell of 64 sites with one k-point, and to move it there along the highest of those modes, up to three (only the highest of a degenerate set), allowing for a small change in their shape. All keep that one lattice. Each method's own would change its values. There is no dispersion term, spin–orbit coupling, temperature or zero-point expansion of the lattice.", "lab_check": "For modes of heavier atoms, r²SCAN passed a check against 45 measured lines in semiconductors, with none in an oxide. It found no mode for one. Its harmonic values of the rest were 2.0% off on average and 9% at worst, and its changes between defects in one host were 8% off, with the right sign in 269 of the 270 that were over 3%. HSE06 was about 2% off, and PBEsol and RPBE 3 to 4% too low. Over both H and heavier atoms, 45 isotope shifts were 4.6% off. Most of the measured lines were read in abstracts, reviews and tables, and no mode in a gap of the host's bands was among them.", "known_error": "No larger cell was tried in this host. In silicon, a cell of this size with this k-mesh mostly gave wavenumbers up to 3% lower than one of 216 sites, and another structure for H beside Pt or Ag. Harder PAW files at 950 eV changed 115 defects' modes by 0.5% on average and 7% at most. Moving every atom changed three defects' by at most 0.2%. A mode near a band's edge can count as local in one cell and not in another, and one can be missed if it's weakly localised, above all in a gap, or if it lies mostly on a displaced neighbour. Under 1,000 cm⁻¹ HSE06's values, which come from its forces, are now and then rough. ", "definitions": "A local mode here lies outside the perfect crystal's phonon bands (over 1% above their top, or in a gap and 2.5% clear of them), and has at least 30% of its kinetic energy on the light atoms and their neighbours. The defect's other atoms may have modes of their own, which are given apart, and only where they were calculated and lie over 2% above the bands. The point group is that of the atoms within about 3 Å of the defect, to 0.05 Å. Modes that it makes degenerate are given as one, at their mean, since the cell's shape and its k-points can split them, and can lower the point group too. Wavenumbers are harmonic unless they're called anharmonic, and are for each element's commonest isotope. Whether a mode shows in infrared absorption or Raman scattering isn't calculated. A light atom's force constants and own wavenumbers are with every other atom held, along its three principal axes, and aren't lines of a spectrum. Its quartiles are those of the wavenumbers among which its kinetic energy along that axis is shared once all atoms move. Inside the host's bands these are rough, since they rest mostly on the perfect crystal's force constants, and are no sharp lines. A small v is a vacancy.", "structure_in_r²SCAN": {"shape": "One Be lies on a 4-fold site of Ge, with 4 Ge at 2.25 Å.", "point_group": "Td", "atoms_Å": {"Be#1": "0.000 0.000 0.000", "Ge#2": "-1.296 1.297 1.296", "Ge#3": "1.297 -1.296 1.296", "Ge#4": "-1.296 -1.296 -1.297", "Ge#5": "1.297 1.297 -1.297"}, "largest_force_left_eV/Å": 0.006}, "electrons_in_r²SCAN": {"net_spin_μB": 0, "least_gap_within_one_spin_at_the_k_point_eV": 0.86, "energies_of_other_net_spins_above_it_unrelaxed_with_64_sites_and_one_k_point_eV": {"2 μB": 0.78}}, "top_of_the_host's_phonon_bands_in_r²SCAN": "297 cm⁻¹, from the force constants of a perfect cell of 216 sites.", "local_modes": [{"r²SCAN_wavenumber_cm⁻¹": 530, "degeneracy": 3, "split_in_this_cell_into_cm⁻¹": [531, 530, 529], "lies": "79% above the host's phonon bands", "shares_of_its_kinetic_energy": {"Be#1": 0.93}, "by_method_with_64_sites_and_one_k_point_cm⁻¹": {"r²SCAN": 545, "HSE06": 558, "PBEsol": 550, "RPBE": 569}, "methods'_range_as_%_of_their_mean": 4.3}], "light_atoms_in_r²SCAN": [{"atom": "Be#1", "neighbours_Å": {"Ge#3": 2.245, "Ge#4": 2.245, "Ge#2": 2.245, "Ge#5": 2.246}, "principal_axes": [{"axis": "0.78 -0.52 0.35", "force_constant_eV/Å²": 8.71, "own_wavenumber_cm⁻¹": 513, "quartiles_cm⁻¹": [530, 530, 530]}, {"axis": "0.12 0.67 0.74", "force_constant_eV/Å²": 8.7, "own_wavenumber_cm⁻¹": 512, "quartiles_cm⁻¹": [530, 530, 530]}, {"axis": "0.62 0.53 -0.58", "force_constant_eV/Å²": 8.67, "own_wavenumber_cm⁻¹": 512, "quartiles_cm⁻¹": [530, 530, 530]}]}], "bonds_by_method_with_64_sites_and_one_k_point_Å": {"mean from Be#1 to Ge#3, Ge#4, Ge#2 and Ge#5": {"r²SCAN": 2.244, "HSE06": 2.241, "PBEsol": 2.232, "RPBE": 2.22}}, "host_crystal": {"primitive_cell_Å": ["0.0000 2.8289 -2.8289", "-2.8285 -2.8288 0.0000", "0.0000 2.8289 2.8289"], "supercell_matrices": {"64 sites": [[2, 4, 2], [2, 0, 2], [2, 0, -2]]}}, "run_times": ["r²SCAN relaxation, force constants and local modes, in VASP, in the small cell, on a 2×2×2 k-mesh (64 atoms): 3,791 s on 32 vCPUs (Intel Xeon).", "r²SCAN relaxation and displacements, in VASP, in the small cell (64 atoms): 959 s on 16 vCPUs (AMD EPYC).", "HSE06 relaxation and displacements, in VASP, in the small cell (64 atoms): 1,689 s on 32 vCPUs (Intel Xeon).", "PBEsol relaxation and displacements, in VASP, in the small cell (64 atoms): 337 s on 16 vCPUs (Intel Xeon).", "RPBE relaxation and displacements, in VASP, in the small cell (64 atoms): 419 s on 16 vCPUs (AMD EPYC).", "r²SCAN single point at another spin, in VASP, in the small cell (64 atoms): 173 s on 32 vCPUs (Intel Xeon)."]}